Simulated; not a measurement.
{"formula": "Bi4ZnO9", "space_group": "P2/c", "property": "band gap", "method": {"name": "HSE06, without phonons or spin–orbit coupling, but for the values that name the coupling", "program": "dft", "known_error": "In our tests on 150 semiconductors to which it gave 1 to 4 eV, HSE06 missed the measured gap by 0.3 eV on average, and was up to about 1 eV too narrow in ionic ones."}, "notes": ["The change that spin–orbit coupling makes to the gap is from HSE06 made self-consistent with it.", "Coordinates of k are in the reciprocal axes of the conventional cell."], "caution": "The crystal's structure or ground state is in some doubt; see the notes after the results.", "values": {"band_gap_eV": 2.38, "gap_type": "direct", "valence_top_at": "zone-boundary point k = (0.5, 0.5, 0)", "conduction_bottom_at": "zone-boundary point k = (0.5, 0.5, 0)", "least_direct_gap_eV": 2.38, "band_gap_with_spin_orbit_eV": 2.36, "least_direct_gap_with_spin_orbit_eV": 2.36}, "structure": {"cell": {"a": 8.088, "b": 5.689, "c": 11.117, "beta": 127.99}, "sites": [["Bi", "4g", 0.205, 0.1853, 0.0628], ["Bi", "4g", 0.3697, 0.2836, 0.8487], ["Zn", "2e", 0, 0.21, 0.25], ["O", "2f", 0.5, 0.0514, 0.25], ["O", "4g", 0.1211, 0.1455, 0.6118], ["O", "4g", 0.1686, 0.3783, 0.2039], ["O", "4g", 0.2404, 0.0011, 0.4133], ["O", "4g", 0.3099, 0.4538, 0.9993]], "relaxed_in": "r²SCAN", "starting_structure": "a calculated one from the Materials Project"}, "ground_state": {"method": "r²SCAN", "program": "dft", "energy_above_hull_meV_per_atom": 64, "band_gap_eV": 1.65, "band_gap_with_spin_orbit_eV": 1.64, "magnetic_order": "none"}, "notes_on_the_results": {"notes": ["The conduction bands are as low at a point near k = (0.37, 0.5, −0.78), to within 0.01 eV.", "The remaining notes are on the crystal's structure and ground state.", "The crystal's relaxation moved far from the starting structure."]}, "run_times": {"this_property": ["HSE06 single point with band energies, 2 runs (28 atoms): 24 s (12 k-points, bands at 2 k-points) and 65 s (24 k-points, bands at 9 k-points) on 16 vCPUs (AMD EPYC).", "HSE06+SOC single point with band energies (28 atoms, 12 k-points, bands at 2 k-points): 2.4 min on 32 vCPUs (AMD EPYC).", "Together these used 1.7 vCPU-hours."]}}